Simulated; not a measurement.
{"material": "amorphous Ge₀.₆Al₀.₄O₁.₈ on 4H-SiC", "family": "amorphous insulators on GaN and silicon carbide", "design": {"channel": "4H-SiC", "host": "Ge", "guest": "Al", "share": 0.4, "nitrogen": 0}, "what": "one cell of amorphous Ge₀.₆Al₀.₄O₁.₈", "formula": "Al16Ge24O72", "method": "Quenched from the melt with the learned potential PET-MAD, which also gave the vibrations, and relaxed with its cell in r²SCAN (our DFT code). The gap with vibrations is from one snapshot, so its difference from the gap at rest is noisy. A gap is at Γ. It passes over one filled level for every 20 anions, and up to as many empty ones that are spread over fewer than ten atoms. The optical permittivity is from r²SCAN in VASP.", "check_against_measurements": {"summary": "Barriers for holes were compared with 18 photoemission values from three groups, mostly of simple oxides on GaN. A change of insulator within one group's values was 0.63 eV off, against 1.03 eV for predicting no change, but among the metal oxides alone it was hardly better than predicting no change. Barriers for electrons failed the same check (1.6 eV off, no better than no change), and oxynitrides, the interface's own dipole and the other properties are unchecked.", "properties": {"barrier for holes": {"bar": "missed, with an error in a change of 0.63 eV, where 0.5 was allowed and predicting no change gives 1.03", "least_change_taken_as_resolved": "0.65 eV"}}, "failed": {"barrier for electrons": "an error in a change of 1.63 eV, against a bar of 0.50 and 1.60 for predicting no change"}}, "known_limit": "Against 12 measured cases on GaN and SiC, ten of this method's conduction edges were within about 0.8 eV, as often high as low. MgO's was about 3 eV too low, and that of an oxide of Al and Ti 1.5 eV too high. So a change in the barrier for electrons between insulators was no better than predicting none.", "caveats": ["By our own rule, a cell is partly crystallised if its cations' strongest Bragg peak is over half a perfect crystal's. Glassy ones have 0.15 to 0.4 of it, and some lie between.", "The hybrid's gaps of these glasses can miss those of real films by about 2 eV either way. Silica's is 9.9 eV against a measured 8.9 (Afanas'ev and Stesmans, 2000), and MgO's barriers on GaN are 2.3 eV for holes and 0.1 for electrons, against a measured 1.2 and 2.8 (Supardan and colleagues, 2019)."], "quench_ps": 15.0, "partly_crystallised": false, "density_g_cm3": 3.237, "optical_permittivity_zz": 2.514, "gap_ev": {"r2scan": 3.689, "hse06": 4.869, "dielectric_dependent_pbe0": 7.18, "dielectric_dependent_pbe0_with_vibrations": 6.776}, "cations": {"Al": {"anions_around": 4.125, "median_bond_angstrom": 1.766}, "Ge": {"anions_around": 4.083, "median_bond_angstrom": 1.751}}, "largest_force_left_ev_angstrom": 0.035, "structure_from_learned_potential": {"lattice_angstrom": [[11.958, 0.0, 0.0], [0.0, 11.958, 0.0], [0.0, 0.0, 11.958]], "sites_fractional": [["O", 0.7884, 0.3202, 0.9028], ["O", 0.0655, 0.7241, 0.2415], ["O", 0.8638, 0.2733, 0.4062], ["Ge", 0.9567, 0.3334, 0.9377], ["Al", 0.0352, 0.8598, 0.2133], ["O", 0.2434, 0.3674, 0.714], ["O", 0.3704, 0.9678, 0.0956], ["Ge", 0.1864, 0.4801, 0.2366], ["Al", 0.9623, 0.6946, 0.0224], ["O", 0.0944, 0.2309, 0.5786], ["Al", 0.0307, 0.1058, 0.8372], ["O", 0.2663, 0.5719, 0.1585], ["O", 0.7787, 0.3083, 0.1533], ["Al", 0.711, 0.2672, 0.0261], ["Al", 0.5947, 0.8004, 0.8863], ["Al", 0.7176, 0.1928, 0.2258], ["Ge", 0.2438, 0.6384, 0.6044], ["O", 0.2658, 0.5176, 0.532], ["Ge", 0.6393, 0.1396, 0.6714], ["O", 0.3673, 0.6813, 0.6835], ["O", 0.4679, 0.5114, 0.0482], ["O", 0.3115, 0.1533, 0.6224], ["Ge", 0.389, 0.6304, 0.1038], ["Ge", 0.3461, 0.8007, 0.7625], ["O", 0.3628, 0.7435, 0.0235], ["O", 0.7683, 0.086, 0.3257], ["O", 0.9681, 0.0985, 0.704], ["Al", 0.8346, 0.418, 0.4097], ["O", 0.1088, 0.9747, 0.5926], ["O", 0.3282, 0.9224, 0.6697], ["O", 0.4524, 0.8467, 0.8511], ["O", 0.8662, 0.4851, 0.2819], ["O", 0.545, 0.4486, 0.2551], ["O", 0.5843, 0.3323, 0.0189], ["O", 0.6846, 0.1303, 0.0921], ["Ge", 0.7989, 0.1572, 0.4559], ["Ge", 0.9224, 0.9096, 0.9585], ["O", 0.7669, 0.4207, 0.6775], ["O", 0.0266, 0.9691, 0.884], ["O", 0.2235, 0.7836, 0.8394], ["O", 0.7147, 0.5142, 0.0688], ["Al", 0.2256, 0.9015, 0.5502], ["O", 0.2555, 0.1363, 0.2546], ["O", 0.8997, 0.495, 0.5155], ["O", 0.1962, 0.109, 0.0238], ["O", 0.2567, 0.5369, 0.885], ["Ge", 0.6074, 0.5378, 0.9776], ["Ge", 0.1788, 0.0398, 0.347], ["O", 0.404, 0.2811, 0.1608], ["O", 0.4805, 0.6789, 0.2062], ["Ge", 0.1656, 0.6468, 0.8439], ["O", 0.7386, 0.0535, 0.7265], ["O", 0.4506, 0.5789, 0.4168], ["O", 0.5799, 0.9032, 0.997], ["O", 0.4587, 0.3495, 0.4603], ["Al", 0.4307, 0.874, 0.0102], ["Al", 0.4995, 0.3815, 0.1227], ["O", 0.1661, 0.3504, 0.1652], ["Al", 0.2675, 0.1658, 0.9149], ["O", 0.8951, 0.6949, 0.3765], ["O", 0.6893, 0.4262, 0.4344], ["Ge", 0.0384, 0.0948, 0.556], ["O", 0.864, 0.6221, 0.7388], ["O", 0.5861, 0.678, 0.9589], ["O", 0.708, 0.9137, 0.1893], ["O", 0.2714, 0.9687, 0.4282], ["O", 0.8855, 0.0583, 0.5261], ["O", 0.9655, 0.1911, 0.935], ["O", 0.7347, 0.6584, 0.5593], ["O", 0.2833, 0.4016, 0.3295], ["Ge", 0.8175, 0.5482, 0.6198], ["Ge", 0.2017, 0.2353, 0.6748], ["Ge", 0.9658, 0.6172, 0.2721], ["Ge", 0.6954, 0.3727, 0.7934], ["O", 0.9067, 0.6144, 0.1305], ["O", 0.0747, 0.5204, 0.3134], ["Al", 0.8334, 0.4613, 0.1376], ["Ge", 0.824, 0.7599, 0.7665], ["O", 0.8018, 0.981, 0.9751], ["Al", 0.6864, 0.9822, 0.0638], ["O", 0.6135, 0.2574, 0.7548], ["Al", 0.2497, 0.0316, 0.128], ["O", 0.9323, 0.9307, 0.284], ["O", 0.9864, 0.8379, 0.0726], ["O", 0.0598, 0.3893, 0.8493], ["Al", 0.8602, 0.0028, 0.6714], ["Ge", 0.5781, 0.3544, 0.3801], ["O", 0.6788, 0.1806, 0.5343], ["Ge", 0.5407, 0.5948, 0.3077], ["O", 0.1362, 0.6142, 0.7039], ["O", 0.2126, 0.76, 0.5334], ["O", 0.0639, 0.6385, 0.9423], ["O", 0.6709, 0.6527, 0.3252], ["O", 0.3736, 0.0867, 0.8494], ["O", 0.8883, 0.8633, 0.6903], ["O", 0.0646, 0.1042, 0.4043], ["Ge", 0.2095, 0.4023, 0.855], ["O", 0.6059, 0.2348, 0.3058], ["O", 0.7422, 0.8594, 0.4209], ["O", 0.1506, 0.9592, 0.2204], ["Ge", 0.7597, 0.7116, 0.425], ["Ge", 0.7912, 0.933, 0.3033], ["Al", 0.3671, 0.463, 0.4466], ["O", 0.2838, 0.309, 0.935], ["O", 0.9441, 0.4173, 0.0499], ["O", 0.6157, 0.484, 0.8414], ["Ge", 0.386, 0.0614, 0.7087], ["O", 0.6856, 0.7955, 0.7779], ["O", 0.8794, 0.7695, 0.9109], ["O", 0.1641, 0.1617, 0.8012], ["O", 0.5205, 0.0565, 0.6579], ["Ge", 0.2796, 0.2811, 0.2272]]}, "structure_after_r2scan": {"lattice_angstrom": [[12.1, -0.312, 0.063], [-0.312, 11.805, -0.13], [0.063, -0.13, 11.957]], "sites_fractional": [["O", 0.7899, 0.316, 0.9071], ["O", 0.0652, 0.731, 0.2403], ["O", 0.8328, 0.2636, 0.3716], ["Ge", 0.9579, 0.3361, 0.9394], ["Al", 0.0307, 0.8649, 0.2125], ["O", 0.2514, 0.3763, 0.7195], ["O", 0.3673, 0.9673, 0.0944], ["Ge", 0.1849, 0.4801, 0.2344], ["Al", 0.957, 0.6967, 0.02], ["O", 0.1011, 0.235, 0.585], ["Al", 0.032, 0.1094, 0.8386], ["O", 0.2688, 0.5678, 0.1518], ["O", 0.7762, 0.3184, 0.1543], ["Al", 0.7112, 0.2605, 0.0324], ["Al", 0.5952, 0.8065, 0.884], ["Al", 0.7312, 0.2009, 0.2401], ["Ge", 0.2419, 0.6375, 0.6049], ["O", 0.2659, 0.5181, 0.5274], ["Ge", 0.6388, 0.1354, 0.6744], ["O", 0.3659, 0.6865, 0.6806], ["O", 0.4735, 0.5063, 0.0422], ["O", 0.3152, 0.1604, 0.6252], ["Ge", 0.3946, 0.6251, 0.0992], ["Ge", 0.3466, 0.8069, 0.7614], ["O", 0.3723, 0.7393, 0.0219], ["O", 0.7551, 0.0702, 0.3306], ["O", 0.9682, 0.101, 0.7069], ["Al", 0.8244, 0.4147, 0.4], ["O", 0.1058, 0.977, 0.5941], ["O", 0.322, 0.9281, 0.673], ["O", 0.4557, 0.8511, 0.8493], ["O", 0.867, 0.4871, 0.2797], ["O", 0.5435, 0.4424, 0.2485], ["O", 0.5851, 0.3143, 0.0166], ["O", 0.7007, 0.1261, 0.1048], ["Ge", 0.7925, 0.1483, 0.455], ["Ge", 0.9216, 0.911, 0.9582], ["O", 0.7671, 0.4106, 0.6826], ["O", 0.0281, 0.9722, 0.8853], ["O", 0.2271, 0.79, 0.8432], ["O", 0.7134, 0.5171, 0.0674], ["Al", 0.22, 0.9033, 0.5537], ["O", 0.261, 0.1386, 0.2619], ["O", 0.894, 0.4783, 0.5136], ["O", 0.2038, 0.1169, 0.0333], ["O", 0.256, 0.5491, 0.8934], ["Ge", 0.6118, 0.5462, 0.977], ["Ge", 0.1794, 0.042, 0.3514], ["O", 0.3948, 0.2806, 0.1493], ["O", 0.4868, 0.6737, 0.2027], ["Ge", 0.1649, 0.6509, 0.8474], ["O", 0.7341, 0.0482, 0.7239], ["O", 0.4573, 0.5793, 0.4143], ["O", 0.5804, 0.9096, 0.9975], ["O", 0.45, 0.3468, 0.451], ["Al", 0.4328, 0.8767, 0.0101], ["Al", 0.5011, 0.3744, 0.1133], ["O", 0.1596, 0.3451, 0.1657], ["Al", 0.2696, 0.1742, 0.9204], ["O", 0.9, 0.6916, 0.3835], ["O", 0.6829, 0.4244, 0.4297], ["Ge", 0.0401, 0.097, 0.5591], ["O", 0.8629, 0.6207, 0.7333], ["O", 0.5922, 0.6859, 0.961], ["O", 0.7168, 0.8952, 0.1819], ["O", 0.2664, 0.9697, 0.4308], ["O", 0.8849, 0.0655, 0.528], ["O", 0.9674, 0.1925, 0.939], ["O", 0.7352, 0.6449, 0.5568], ["O", 0.2819, 0.4057, 0.3236], ["Ge", 0.8149, 0.5376, 0.6173], ["Ge", 0.2082, 0.2406, 0.6793], ["Ge", 0.9675, 0.6193, 0.2725], ["Ge", 0.6972, 0.3678, 0.8027], ["O", 0.9029, 0.6198, 0.132], ["O", 0.0751, 0.5246, 0.3086], ["Al", 0.8312, 0.4683, 0.1347], ["Ge", 0.8216, 0.7576, 0.7641], ["O", 0.8017, 0.9777, 0.9699], ["Al", 0.6937, 0.9789, 0.0681], ["O", 0.6118, 0.2495, 0.7638], ["Al", 0.2534, 0.0343, 0.1317], ["O", 0.93, 0.9324, 0.2865], ["O", 0.9816, 0.8424, 0.0724], ["O", 0.0643, 0.3908, 0.8512], ["Al", 0.857, 0.0047, 0.6725], ["Ge", 0.5706, 0.349, 0.3732], ["O", 0.6825, 0.1819, 0.5403], ["Ge", 0.5446, 0.5908, 0.3021], ["O", 0.1384, 0.6087, 0.7081], ["O", 0.2073, 0.7589, 0.539], ["O", 0.0594, 0.6444, 0.9413], ["O", 0.6784, 0.6451, 0.3179], ["O", 0.3732, 0.0979, 0.8513], ["O", 0.8862, 0.8655, 0.6897], ["O", 0.0676, 0.1064, 0.4083], ["Ge", 0.2123, 0.4097, 0.8599], ["O", 0.6037, 0.2279, 0.3017], ["O", 0.7432, 0.8503, 0.4221], ["O", 0.1496, 0.9626, 0.2221], ["Ge", 0.7631, 0.7023, 0.4248], ["Ge", 0.7891, 0.9229, 0.3018], ["Al", 0.3669, 0.4639, 0.4429], ["O", 0.2847, 0.3208, 0.9396], ["O", 0.9436, 0.427, 0.0479], ["O", 0.6217, 0.4825, 0.8443], ["Ge", 0.3847, 0.0696, 0.7107], ["O", 0.6855, 0.7911, 0.7757], ["O", 0.8777, 0.7673, 0.908], ["O", 0.1674, 0.1658, 0.8054], ["O", 0.5158, 0.0548, 0.6562], ["Ge", 0.2749, 0.2828, 0.2215]]}, "run_times": ["r²SCAN and HSE06 on the channel's crystal in our DFT code (8 atoms): 8 s on 16 vCPUs (Intel Xeon).", "melt, quench and vibrations of the glass with PET-MAD, 6 runs (112 atoms): 2,410 to 2,509 s each on 4 vCPUs (AMD EPYC).", "r²SCAN relaxation of the glass in our DFT code, 6 runs (112 atoms): 117 to 485 s each on 16 vCPUs (AMD EPYC, Intel Xeon).", "levels of the glass in our DFT code, once with HSE06 and twice with dielectric-dependent PBE0, 6 runs (112 atoms): 287 to 1,444 s each on 16 vCPUs (AMD EPYC, Intel Xeon).", "melt and quench of the insulator on the channel with PET-MAD, 10 runs (292 atoms): 1,281 to 2,148 s each on 16 vCPUs (AMD EPYC, Intel Xeon).", "r²SCAN relaxation of the stack in our DFT code, 10 runs (388 atoms): 254 to 782 s each on 16 vCPUs (Intel Xeon)."]}